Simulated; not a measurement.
{"formula": "Tl3NpTi2Te6", "space_group": "C2/m", "property": "magnetic ground state among collinear orders", "method": {"name": "r²SCAN+rVV10", "program": "dft", "known_error": "On compounds of Ce, Yb and the actinides in our tests, it told rightly whether a magnet has a net moment or is an antiferromagnet in 29 of 41, and gave moments to 30 of 43 that have no magnetic order."}, "notes": ["The moments are spins alone, and a site's is that within a sphere whose radius is about 0.4 of its atom's shortest bond.", "The values with spin–orbit coupling rest on a further run, with no atom moved and the spins started along c. All the others leave it out. A small change in an actinide's spin doesn't show that the coupling matters little.", "A partly filled 5f shell has several states in r²SCAN, and a calculation can end in one that is up to 0.1 eV per atom above the lowest, with another gap and another ranking of the magnetic orders. In our tests, r²SCAN's volumes for metals with moments on uranium, plutonium or americium ran from 6% too small to 15% too large.", "The moments on neptunium are the spins alone, without the orbital moment, which opposes the spin and is usually as large or larger. The real moments on neptunium, and their order, may be quite different, and in many such metals they vanish.", "The fillings of the 5f orbitals in these states weren't compared, so some of the difference between them may not be a coupling of the spins.", "DFT can miss strong correlation in the 5f bands of neptunium, so the real states at the Fermi level may be quite different.", "r²SCAN+rVV10 can give a metal moments that are too large, or that the real one lacks, and can choose the wrong order."], "caution": "Some of these results are doubtful; see the notes after them.", "values": {"magnetic_order": "antiferromagnetic", "kind_of_order_is_decided_in_this_method": true, "net_moment_μB_per_formula_unit": 0.0, "site_moments_μB": {"Np": [3.83, -3.83], "Ti": [0.9, -0.9]}, "with_spin_orbit": {"sizes_of_spin_moments_μB": {"Np": 3.59, "Ti": 0.94}}, "without_it_on_the_same_k_points": {"sizes_of_spin_moments_μB": {"Np": 3.77, "Ti": 0.9}}, "list_of_orders": [{"order": "spins opposed in none of the Ti–Ti pairs at 4.14 Å, none of the Np–Ti pairs at 4.16 Å and all of the Ti–Ti pairs at 8.35 Å", "energy_meV_per_magnetic_atom": -46}, {"order": "spins opposed in all of the Ti–Ti pairs at 4.14 Å, all of the Np–Ti pairs at 4.16 Å and all of the Ti–Ti pairs at 8.35 Å", "energy_meV_per_magnetic_atom": -22}, {"order": "spins opposed in all of the Ti–Ti pairs at 4.14 Å, all of the Np–Ti pairs at 4.16 Å and none of the Ti–Ti pairs at 8.35 Å", "energy_meV_per_magnetic_atom": -21}, {"order": "parallel spins", "energy_meV_per_magnetic_atom": 0}, {"order": "the ground state's order (spins opposed in all of the Ti–Ti pairs at 4.14 Å, none of the Np–Ti pairs at 4.16 Å and all of the Ti–Ti pairs at 8.35 Å)", "energy_meV_per_magnetic_atom": 0.0}, {"order": "Np opposed to Ti (spins opposed in none of the Ti–Ti pairs at 4.14 Å, all of the Np–Ti pairs at 4.16 Å and none of the Ti–Ti pairs at 8.35 Å)", "energy_meV_per_magnetic_atom": 40}]}, "structure": {"cell": {"a": 7.358, "b": 12.729, "c": 8.359, "beta": 106.29}, "sites": [["Tl", "2a", 0, 0, 0], ["Tl", "4g", 0, 0.3453, 0], ["Np", "2d", 0, 0.5, 0.5], ["Ti", "4h", 0, 0.1699, 0.5], ["Te", "4i", 0.2025, 0, 0.6958], ["Te", "8j", 0.2526, 0.3223, 0.7096]], "relaxed_in": "r²SCAN+rVV10", "starting_structure": "a calculated one from the Alexandria database"}, "ground_state": {"method": "r²SCAN+rVV10", "program": "dft", "energy_above_hull_meV_per_atom": 42}, "notes_on_the_results": {"notes": ["By their coarse meshes of k-points, the list's energies can be several meV off.", "Spins are opposed in all of the Ti–Ti pairs at 4.21 Å and in all of the Np–Ti pairs at 4.27 Å. The spins form alternating (100) layers, 3.5 Å apart.", "This is the lowest state found from 12 collinear starts. The list's distances and energies, per Np or Ti atom, are from rougher runs with fewer k-points, on the structure relaxed from parallel spins. With the two compared states relaxed and with the full k-points, this state lies 44 meV per Np or Ti atom below parallel spins. The order that is lowest in the list was relaxed too, and ended clearly higher. The list leaves out further states, from −20 up.", "This order ends lower than in the list, after a relaxation that strains the crystal by up to 1.3%.", "The ground state's bands, in r²SCAN+rVV10, touch or overlap only slightly, and that functional can close a real gap.", "Spin–orbit coupling takes the ground state's density of states at the Fermi level from 0.03 to 0.06 per eV per atom."]}}